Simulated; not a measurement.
{"series": "Capture at the (-1/-2) level of B_C in 4H-SiC, alone and with a neighbouring defect", "what_changes": "the neighbour", "about": "These values are gathered from the members' own records, and the series may have further members that aren't given here. A pair of members is compared in the methods that have both. The methods disagree on it if two put it in opposite orders, each by more than any stated margin, and it's otherwise too close to tell if one is within that margin. Signs are counted likewise. A percentage is null where the mean size is within the margin. Agreement between methods doesn't show that they're right.", "quantities": [{"quantity": "the level above the valence band, in eV", "methods_and_checks": ["DFT, in supercells of 120 to 224 sites, with the screened hybrid HSE06, r²SCAN with 1/ε∞ of exact exchange (DD-r²SCAN), the middle-range hybrid HISS and plain r²SCAN. Each has its own band edges and its own curves, along the line between the two charges' minima. A small v is a vacancy. HSE06's levels passed their lab check, missing 55 measured ones, mostly in Si, Ge and GaN, by 0.13 eV on average (10% of the gap), while HISS's and r²SCAN's failed it. HSE06's differences within a host missed by 0.14 eV, nearly their own mean size, its only three in oxides were about 0.4 eV too shallow, and no gate oxide or silicon nitride was checked."], "members": [{"member": "B_C–v_Si", "note": "It lies on the hexagonal site of Si and the quasi-cubic site of C. Its own record has further notes. The search for starts, in HSE06 or r²SCAN, met a state well under its own lowest B_C–v_Si(-1), at this charge or another, in which the host had rearranged further or another defect had formed. That state wasn't taken as a start. The search for starts, in HSE06 or r²SCAN, met a state well under its own lowest B_C–v_Si(-2), at this charge or another, in which the host had rearranged further or another defect had formed. That state wasn't taken as a start.", "DD-r²SCAN": 2.55, "HISS": 2.76, "r²SCAN": 1.98}, {"member": "B_C–H_i", "note": "It lies on the quasi-cubic site of C. -1 is never the stable charge. Its own record has further notes.", "DD-r²SCAN": 2.4, "HISS": 2.56, "r²SCAN": 1.93}, {"member": "B_C–Be_Si", "note": "It lies on the hexagonal site of Si and the quasi-cubic site of C.", "DD-r²SCAN": 2.11, "HISS": 2.4, "r²SCAN": 1.61}, {"member": "B_C–B_C", "note": "It lies on the quasi-cubic site of C and the quasi-cubic site of C. Its own record has further notes.", "DD-r²SCAN": 1.73, "HISS": 1.84, "r²SCAN": 1.28}, {"member": "B_C–B_Si", "note": "It lies on the hexagonal site of Si and the quasi-cubic site of C. Its own record has further notes.", "DD-r²SCAN": 1.93, "HISS": 2.11, "r²SCAN": 1.41}, {"member": "B_C–Mg_Si", "note": "It lies on the quasi-cubic site of C and the quasi-cubic site of Si. Its own record has further notes.", "DD-r²SCAN": 1.85, "HISS": 2.08, "r²SCAN": 1.4}, {"member": "Al_Si–B_C", "note": "It lies on the hexagonal site of Si and the quasi-cubic site of C. Its own record has further notes.", "DD-r²SCAN": 2.13, "HISS": 2.31, "r²SCAN": 1.61}, {"member": "B_C–Cl_C", "note": "It lies on the hexagonal site of C and the quasi-cubic site of C. Its own record has further notes. It's outside the gap in r²SCAN.", "DD-r²SCAN": 3.28, "HISS": 3.51, "r²SCAN": 2.68}, {"member": "B_C–Sc_Si", "note": "It lies on the quasi-cubic site of C and the quasi-cubic site of Si. Its own record has further notes.", "DD-r²SCAN": 2.57, "HISS": 2.76, "r²SCAN": 2.02}, {"member": "B_C–V_Si", "note": "It lies on the quasi-cubic site of C and the quasi-cubic site of Si. Its own record has further notes.", "DD-r²SCAN": 2.96, "HISS": 3.0, "r²SCAN": 2.6}, {"member": "B_C–Ga_Si", "note": "It lies on the hexagonal site of Si and the quasi-cubic site of C. Its own record has further notes.", "DD-r²SCAN": 2.03, "HISS": 2.19, "r²SCAN": 1.52}]}, {"quantity": "the mean of the two charges' relaxation energies, in eV", "methods_and_checks": ["DFT, in supercells of 120 to 224 sites, with the screened hybrid HSE06, r²SCAN with 1/ε∞ of exact exchange (DD-r²SCAN), the middle-range hybrid HISS and plain r²SCAN. Each has its own band edges and its own curves, along the line between the two charges' minima. A small v is a vacancy. These missed their lab check: 20 in HSE06, mostly in GaN, were too large by 0.17 eV on average (53% of their mean), as an offset and not a factor, though changes within a host were good to 28%."], "members": [{"member": "B_C–v_Si", "note": "It lies on the hexagonal site of Si and the quasi-cubic site of C. Its own record has further notes.", "DD-r²SCAN": 0.37, "HISS": 0.42, "r²SCAN": 0.31}, {"member": "B_C–H_i", "note": "It lies on the quasi-cubic site of C. -1 is never the stable charge. Its own record has further notes. HSE06's, DD-r²SCAN's, HISS's and r²SCAN's rest on an extended curve.", "HISS": 1.52, "r²SCAN": 1.31}, {"member": "B_C–Be_Si", "note": "It lies on the hexagonal site of Si and the quasi-cubic site of C.", "DD-r²SCAN": 0.62, "HISS": 0.69}, {"member": "B_C–B_C", "note": "It lies on the quasi-cubic site of C and the quasi-cubic site of C. Its own record has further notes.", "r²SCAN": 0.37}, {"member": "B_C–B_Si", "note": "It lies on the hexagonal site of Si and the quasi-cubic site of C. Its own record has further notes.", "DD-r²SCAN": 0.71, "r²SCAN": 0.62}, {"member": "B_C–Mg_Si", "note": "It lies on the quasi-cubic site of C and the quasi-cubic site of Si. Its own record has further notes.", "DD-r²SCAN": 0.42, "HISS": 0.49, "r²SCAN": 0.36}, {"member": "Al_Si–B_C", "note": "It lies on the hexagonal site of Si and the quasi-cubic site of C. Its own record has further notes.", "DD-r²SCAN": 0.46, "HISS": 0.5, "r²SCAN": 0.42}, {"member": "B_C–Cl_C", "note": "It lies on the hexagonal site of C and the quasi-cubic site of C. Its own record has further notes.", "DD-r²SCAN": 0.49, "r²SCAN": 0.4}, {"member": "B_C–Sc_Si", "note": "It lies on the quasi-cubic site of C and the quasi-cubic site of Si. Its own record has further notes.", "HISS": 0.46, "r²SCAN": 0.41}, {"member": "B_C–V_Si", "note": "It lies on the quasi-cubic site of C and the quasi-cubic site of Si. Its own record has further notes.", "DD-r²SCAN": 0.35, "HISS": 0.39}, {"member": "B_C–Ga_Si", "note": "It lies on the hexagonal site of Si and the quasi-cubic site of C. Its own record has further notes.", "HISS": 0.49, "r²SCAN": 0.4}]}, {"quantity": "the classical barrier to capturing an electron, in eV, where the level is in the gap and the curves give one under 2.5", "methods_and_checks": ["DFT, in supercells of 120 to 224 sites, with the screened hybrid HSE06, r²SCAN with 1/ε∞ of exact exchange (DD-r²SCAN), the middle-range hybrid HISS and plain r²SCAN. Each has its own band edges and its own curves, along the line between the two charges' minima. A small v is a vacancy. These missed their lab check: half of 16 in HSE06 were 0.12 to 2.3 eV where the measured activation energy is under 0.09, so a high one doesn't show that the real capture is slow."], "members": [{"member": "B_C–v_Si", "note": "It lies on the hexagonal site of Si and the quasi-cubic site of C. Its own record has further notes. HSE06's, HISS's and r²SCAN's rest on an extended curve."}, {"member": "B_C–H_i", "note": "It lies on the quasi-cubic site of C. -1 is never the stable charge. Its own record has further notes."}, {"member": "B_C–Be_Si", "note": "It lies on the hexagonal site of Si and the quasi-cubic site of C.", "r²SCAN": 0.09}, {"member": "B_C–B_C", "note": "It lies on the quasi-cubic site of C and the quasi-cubic site of C. Its own record has further notes."}, {"member": "B_C–B_Si", "note": "It lies on the hexagonal site of Si and the quasi-cubic site of C. Its own record has further notes."}, {"member": "B_C–Mg_Si", "note": "It lies on the quasi-cubic site of C and the quasi-cubic site of Si. Its own record has further notes."}, {"member": "Al_Si–B_C", "note": "It lies on the hexagonal site of Si and the quasi-cubic site of C. Its own record has further notes."}, {"member": "B_C–Cl_C", "note": "It lies on the hexagonal site of C and the quasi-cubic site of C. Its own record has further notes.", "DD-r²SCAN": 0.03, "HISS": 0.06}, {"member": "B_C–Sc_Si", "note": "It lies on the quasi-cubic site of C and the quasi-cubic site of Si. Its own record has further notes.", "r²SCAN": 0.02}, {"member": "B_C–V_Si", "note": "It lies on the quasi-cubic site of C and the quasi-cubic site of Si. Its own record has further notes.", "DD-r²SCAN": 0.03, "HISS": 0.06, "r²SCAN": 0.07}, {"member": "B_C–Ga_Si", "note": "It lies on the hexagonal site of Si and the quasi-cubic site of C. Its own record has further notes."}]}, {"quantity": "the classical barrier to capturing a hole, in eV, where the level is in the gap and the curves give one under 2.5", "methods_and_checks": ["DFT, in supercells of 120 to 224 sites, with the screened hybrid HSE06, r²SCAN with 1/ε∞ of exact exchange (DD-r²SCAN), the middle-range hybrid HISS and plain r²SCAN. Each has its own band edges and its own curves, along the line between the two charges' minima. A small v is a vacancy. These missed their lab check: half of 16 in HSE06 were 0.12 to 2.3 eV where the measured activation energy is under 0.09, so a high one doesn't show that the real capture is slow."], "members": [{"member": "B_C–v_Si", "note": "It lies on the hexagonal site of Si and the quasi-cubic site of C. Its own record has further notes. HSE06's is over 2.5."}, {"member": "B_C–H_i", "note": "It lies on the quasi-cubic site of C. -1 is never the stable charge. Its own record has further notes. HSE06's is not found, as the level stops moving. In HSE06 the carrier moves to other atoms on the way to the valence band, and the curves follow it."}, {"member": "B_C–Be_Si", "note": "It lies on the hexagonal site of Si and the quasi-cubic site of C. HSE06's, DD-r²SCAN's and r²SCAN's rest on an extended curve."}, {"member": "B_C–B_C", "note": "It lies on the quasi-cubic site of C and the quasi-cubic site of C. Its own record has further notes. HSE06's, DD-r²SCAN's and HISS's rest on an extended curve."}, {"member": "B_C–B_Si", "note": "It lies on the hexagonal site of Si and the quasi-cubic site of C. Its own record has further notes. HSE06's, DD-r²SCAN's, HISS's and r²SCAN's rest on an extended curve."}, {"member": "B_C–Mg_Si", "note": "It lies on the quasi-cubic site of C and the quasi-cubic site of Si. Its own record has further notes."}, {"member": "Al_Si–B_C", "note": "It lies on the hexagonal site of Si and the quasi-cubic site of C. Its own record has further notes. HSE06's, DD-r²SCAN's, HISS's and r²SCAN's rest on an extended curve."}, {"member": "B_C–Cl_C", "note": "It lies on the hexagonal site of C and the quasi-cubic site of C. Its own record has further notes. HSE06's is over 2.5."}, {"member": "B_C–Sc_Si", "note": "It lies on the quasi-cubic site of C and the quasi-cubic site of Si. Its own record has further notes. HSE06's is over 2.5. r²SCAN's rests on an extended curve."}, {"member": "B_C–V_Si", "note": "It lies on the quasi-cubic site of C and the quasi-cubic site of Si. Its own record has further notes. HSE06's is over 2.5."}, {"member": "B_C–Ga_Si", "note": "It lies on the hexagonal site of Si and the quasi-cubic site of C. Its own record has further notes. HSE06's, DD-r²SCAN's, HISS's and r²SCAN's rest on an extended curve."}]}]}